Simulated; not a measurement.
{"formula": "Y5Mg4Ru", "space_group": "P4/mmm", "property": "optical response and colour of a metal", "method": {"name": "r²SCAN", "program": "dft", "known_error": "In our tests on 21 metals, its reflectance near 633 nm missed the measured one by 4 percentage points in the median, but by 19 to 28 in copper, TiN and AuAl₂, and in an earlier test by 38 in VN."}, "notes": ["The spectrum is that of independent particles, without local fields or spin–orbit coupling. The free electrons' damping isn't calculated, but taken as 0.1 eV. The transitions between bands are smeared by 0.1 eV, and their lifetimes, which would smooth peaks and dips, are left out.", "A reflectance is a flat surface's at normal incidence, and the colour is that of its mirror reflection in daylight. They and ε are means over polarisations. The film is free-standing and has that mean ε, and the sunlight is AM1.5G. The sphere is far smaller than the wavelength, and a value for a range is a mean over photon energy.", "These are the figures of the magnetic order that is given, and can change much with that order. The plasma energy and colour can be far off if the moments are false.", "The lowest plasmon is taken as the first energy at which ε₁ rises through zero with an ε₂ under 2, or under 5 if that zero is sharp. The strongest peak of energy loss can lie far higher. Over 8 eV ε₁ often grazes zero, so the plasmon can be many eV wide, and another zero could have counted. Its energy hasn't been tested against measurement."], "caution": "The crystal's structure or ground state is in some doubt; see the notes after the results.", "values": {"unscreened_plasma_energy_of_free_electrons_eV": 3.12, "polarisation_of_plasmon_and_onset": "none, as they are those of the mean ε", "lowest_plasmon_eV": 11.7, "interband_onset_eV": null, "reflectance_percent": {"450 nm": 49, "550 nm": 50, "633 nm": 52, "650 nm": 52}, "permittivity_at_633_nm": {"ε1": -2.1, "ε2": 15}, "interband_ε2": {"0.5 eV": 55, "0.75 eV": 34, "1 eV": 24, "1.25 eV": 20, "1.5 eV": 18, "2 eV": 15, "3 eV": 11, "5 eV": 5.3}, "plasmonic_quality_−ε1/ε2_at_633_nm": 0.14, "colour_CIELAB": {"L*": 76, "a*": 2, "b*": 1, "C*": 2}, "sunlight_absorbed_by_an_opaque_piece_percent": 44, "daylight_through_a_10_nm_film_percent": 32, "width_of_hyperbolic_range_eV": 0.0, "absorption_of_a_small_sphere_in_water_um2_per_um3": {"400 to 700 nm": 20, "700 to 1350 nm": 7.3}, "mean_interband_ε2_from_800_to_2500_nm": 28}, "structure": {"cell": {"a": 3.584, "c": 20.176}, "sites": [["Y", "1a", 0, 0, 0], ["Y", "2g", 0, 0, 0.2071], ["Y", "2g", 0, 0, 0.4209], ["Mg", "2h", 0.5, 0.5, 0.1035], ["Mg", "2h", 0.5, 0.5, 0.3109], ["Ru", "1d", 0.5, 0.5, 0.5]], "relaxed_in": "r²SCAN", "starting_structure": "a calculated one from the Alexandria database"}, "ground_state": {"method": "r²SCAN", "program": "dft", "energy_above_hull_meV_per_atom": 22, "magnetic_order": "ferromagnetic", "kind_of_order_is_decided_in_this_method": false}, "notes_on_the_results": {"notes": ["With the transitions between bands, the lowest plasmon lies at 11.70 eV, where the mean ε₁ rises through zero and ε₂, with the free electrons' part, is 0.35.", "The mean ε₂ of the transitions between bands is already over 1 at 0.3 eV, the lowest energy that is looked at, so no onset is given. A clear window, in which it stays under 1 just above the plasmon, is looked for only where the plasmon lies under 5 eV.", "At 633 nm, depending on the polarisation, it reflects 51% across c and 55% along c, a contrast of 4 points.", "The absorption of a small sphere of it in water has no strong, clear peak between 0.5 and 5 eV, but rises to 90 μm² per μm³ by 5 eV. The sphere's plasmon needs ε₁ near −3.5 and a small ε₂.", "From 2.41 eV to 2.64 eV, ε₁ is negative for one polarisation and positive for another, and that is the widest of several such stretches. But to count as hyperbolic it has to be larger in size than ε₂ in both, and no such range is 0.05 eV wide. Within that stretch it comes nearest at 2.56 eV, where ε is 0.21 + 13i across c and −3.9 + 12i along c.", "The remaining notes are on the crystal's structure and ground state.", "The magnetic order is undecided, since the lowest states are too close to rank with confidence. DFT often gives a metal weak moments that the real one lacks, so this one's may not be real."]}, "run_times": {"this_property": ["r²SCAN single point with independent-particle optics (10 atoms, 392 k-points, 159 bands, k·p interpolation between the k-points, spin-polarised): 75 s on 16 vCPUs (AMD EPYC)."]}}